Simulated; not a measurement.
{"formula": "Mn3Se4", "space_group": "P-1", "property": "magnetic ground state among collinear orders", "method": {"name": "r²SCAN", "program": "dft", "known_error": "On metals of V to Ni other than oxides and halides in our tests, it told rightly whether a magnet has a net moment or is an antiferromagnet in 82 of 96, made strong magnets' net moments 14% too large on average, and gave moments to 13 of 22 that have no magnetic order. Its competing phases and elements may have used any of our builds. Put on one zero, their energies agreed within 0.13 meV per atom in nine of ten, but about one magnetic run in fifty ended in another state."}, "notes": ["The moments are spins alone, and a site's is that within a sphere whose radius is about 0.4 of its atom's shortest bond.", "A label such as Mn1 counts that element's sites, in the structure's order.", "Plain r²SCAN's moments in the antiferromagnetic metals that we tested were about right where the measured ones are large, but 1 to 2 μB too high where those are about 2 μB or less. Plain r²SCAN also gives moments, small or large, to many metals that have no magnetic order.", "r²SCAN's large moments on Mn made several metals' volumes over 5% too large in our tests."], "caution": "Some of these results are doubtful; see the notes after them.", "structure": {"cell": {"a": 3.88, "b": 6.433, "c": 6.755, "alpha": 64.99, "beta": 76.11, "gamma": 84.29}, "sites": [["Mn", "1a", 0, 0, 0], ["Mn", "2i", 0.3147, 0.2932, 0.4634], ["Se", "2i", 0.1086, 0.4485, 0.7535], ["Se", "2i", 0.3885, 0.0325, 0.2634]], "relaxed_in": "r²SCAN", "starting_structure": "a calculated one from the Open Quantum Materials Database"}, "values": {"magnetic_order": "antiferromagnetic", "kind_of_order_is_decided_in_this_method": false, "net_moment_μB_per_formula_unit": 0.0, "site_moments_μB": {"Mn1": [4.22, -4.22], "Mn2": [3.83, -3.83], "Se2": [0.09, -0.09]}, "list_of_orders": [{"order": "parallel spins", "energy_meV_per_magnetic_atom": 0}, {"order": "spins opposed in all of the Mn1–Mn2 pairs at 3.21 Å, all of the Mn2–Mn2 pairs at 3.56 Å, all of the Mn1–Mn2 pairs at 4.96 Å and all of the Mn2–Mn2 pairs at 5.62 Å", "energy_meV_per_magnetic_atom": 21}, {"order": "spins opposed in all of the Mn1–Mn2 pairs at 3.21 Å, all of the Mn2–Mn2 pairs at 3.56 Å, all of the Mn1–Mn2 pairs at 4.96 Å and none of the Mn2–Mn2 pairs at 5.62 Å", "energy_meV_per_magnetic_atom": 24}, {"order": "the ground state's order (spins opposed in all of the Mn1–Mn2 pairs at 3.21 Å, half of the Mn2–Mn2 pairs at 3.56 Å, none of the Mn1–Mn2 pairs at 4.96 Å and all of the Mn2–Mn2 pairs at 5.62 Å)", "energy_meV_per_magnetic_atom": 26}]}, "ground_state": {"method": "r²SCAN", "program": "dft", "energy_above_hull_meV_per_atom": 24}, "notes_on_the_results": {"notes": ["By their coarse meshes of k-points, the list's energies can be several meV off.", "The crystal's relaxation began in space group C2/m with 7 atoms in the primitive cell, and didn't keep that symmetry.", "The magnetic order is undecided, since the lowest states are too close to rank with confidence. One of them has a net moment of 4.3 μB per formula unit, and the values are for another. Spins are opposed in all of the Mn1–Mn2 pairs at 3.28 Å and in none of the Mn2–Mn2 pairs at 3.41 Å.", "This is the lowest state found from 20 collinear starts. The list's distances and energies, per Mn, are from rougher runs with fewer k-points, on the structure relaxed from parallel spins. With the two compared states relaxed and with the full k-points, this state lies 30 meV per Mn below parallel spins. The list leaves out further states, from +25 up.", "This order ends lower than in the list, after a relaxation that strains the crystal by up to 9.0% and shifts atoms by up to 0.18 Å.", "The ground state's bands, in r²SCAN, touch or overlap only slightly, and that functional can close a real gap."]}}